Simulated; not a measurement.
{"formula": "Ba3SbN", "space_group": "P6_3/mmc", "property": "point defect", "of": {"defect": "C on N's site"}, "method": {"name": "HSE06 supercell at one k-point, with the atoms held where r²SCAN+rVV10 left them after a search in PBEsol, and corrected for its size", "program": "VASP 6.6.1, with our DFT code for the band gap and the permittivities, and pydefect 0.10.1 for the correction"}, "notes": ["Charges from +3 to −1 were calculated, in a supercell of 50 atoms whose images lie 10.0 Å apart. There, at one mean-value k-point, away from Γ, VASP relaxed 18 defect structures with PBEsol, and then, with r²SCAN+rVV10, the best at each charge that the defect held. A relaxation stops, often at its first step in the second functional, once it is predicted to gain under 4 meV more in the first or 8 meV in the second, and that gain is counted. One that runs out of steps may have up to 50 meV left. The size correction (after Kumagai and Oba) uses a static permittivity of 25 to 49 by axis.", "Only the nearest neighbours are listed, so longer bonds may be left out.", "The remaining notes are on the crystal's structure and ground state.", "Without spin–orbit coupling, a narrow gap in r²SCAN+rVV10 of a compound of Sb, Te, Hg or Tl can be too wide as well as too narrow."], "caution": "Some of these results are doubtful; see the notes after them.", "structure": {"cell": {"a": 7.529, "c": 6.627}, "sites": [["Ba", "6h", 0.8396, 0.6792, 0.25], ["Sb", "2c", "1/3", "2/3", 0.25], ["N", "2a", 0, 0, 0]], "relaxed_in": "r²SCAN+rVV10", "starting_structure": "a calculated one from the Materials Project"}, "values": {"host_band_gap_eV": 1.43, "stable_charges": null, "transition_levels": [{"charges": "+3/+2", "above_valence_band_eV": 0.69, "below_conduction_band_eV": 0.74}, {"charges": "+2/-1", "above_valence_band_eV": null, "below_conduction_band_eV": null}]}, "ground_state": {"method": "r²SCAN+rVV10", "program": "our DFT code", "energy_above_hull_meV_per_atom": 0, "magnetic_order": "none"}, "notes_on_the_results": {"notes": ["VASP then ran HSE06 on five of the defect's structures and on the perfect cell, with the atoms held. Those are the states that were stable in r²SCAN or might become so, and the hybrid hasn't tested any other charge. The valence-band top is the perfect cell's highest level, moved by r²SCAN's step from its k-point to the true top, and the gap of 1.4 eV is HSE06's by our DFT code. These values leave out spin–orbit coupling, which narrows the ground state's gap by 0.09 eV.", "The study in r²SCAN has these doubts. The closed shell at a charge of +1 came out unstable beside a stable open one, from whose structure it wasn't started. So a lower form or spin of it may have been missed, and its energy and levels aren't settled. That charge may be the lowest in mid-gap, so the energy there isn't settled. The hybrid ran only on its structures, so a level beside a charge of +1 isn't settled here either.", "As the Fermi level rises through the gap, the defect's charge seems to go from +3 to +2, then −1. (+3/+2) lies 0.69 eV above the valence-band top and 0.74 eV below the conduction-band bottom. (+2/−1) isn't settled, and came out 0.94 eV above the valence-band top and 0.49 eV below the conduction-band bottom. It takes more than one electron at once (negative U), and there the charge +1 lies 0.28 eV higher and 0 lies 0.08 eV higher.", "Counting from the valence-band top, the study from r²SCAN+rVV10's energies, in the same gap, has (+3/+2) at 0.57 eV; (+2/0) at 0.81 eV; (0/−1) at 0.85 eV. Not all of that study's levels are settled.", "At a charge of −1, it has 6 Ba at 2.70 Å, where N had 6 Ba at 2.67 Å. At a charge of +2, with one unpaired electron and 67% of the atoms' spin on one C, one N and one Ba, it has 1 N at 1.32 Å and 4 Ba at 2.78 to 2.87 Å, where N had 6 Ba at 2.67 Å (of which 2 Ba are now 2.93 to 3.05 Å away), and lies 0.4 Å off the site, and one N atom has moved 1.6 Å towards the defect's site. At a charge of +3, it has 1 N at 1.27 Å and 1 Ba at 2.73 Å, where N had 6 Ba at 2.67 Å (of which 5 Ba are now 2.88 to 3.47 Å away), and lies 0.6 Å off the site, and one N atom has moved 1.5 Å towards the defect's site.", "The remaining notes are on the crystal's structure and ground state.", "Learned potentials relaxed some other structures of this formula and put them higher, and DFT didn't calculate them, so one may still be lower."], "on_the_method": {"known_error": "Only two deep acceptors' levels were checked, which were 0.06 and 0.13 eV deeper than measured."}}, "run_times": {"this_property": ["Our DFT code, r²SCAN single point, 2 runs (10 atoms): 8 s (36 k-points) and 11 s (150 k-points) on 4 vCPUs.", "Our DFT code, r²SCAN single point with band energies, 2 runs (10 atoms, 36 k-points): 10 s (bands at 3 k-points) and 16 s (bands at 40 k-points) on 4 vCPUs (AMD EPYC).", "Our DFT code, HSE06 single point with band energies (10 atoms, 4×4×4 k-mesh, bands at 2 k-points): 89 s on 16 vCPUs (AMD EPYC).", "Our DFT code, r²SCAN single point with band energies (10 atoms, 80 k-points, bands at 4 k-points): 9 s on 4 vCPUs (AMD EPYC).", "Our DFT code, r²SCAN DFPT Γ-point phonons, permittivity and Born charges with their ground state (10 atoms, 80 k-points, 252-point k-mesh for the density and further k-points of its own for the field's response): 62 s on 16 vCPUs (AMD EPYC).", "pydefect, finite-size charge corrections, 23 runs: 2 to 3 s each on 4 vCPUs, summing to 52 s.", "Its runs, timed or not, include those on the perfect crystal, and the semilocal search for the defect's structures."]}}